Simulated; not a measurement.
{"formula": "AgNi5Te8", "space_group": "F-43m", "property": "orbital make-up of the electronic states", "method": {"name": "r²SCAN, with Löwdin's projections of the states", "program": "our DFT code", "known_error": "In our tests on 61 crystals, our DFT code and VASP agreed within 0.05 eV on a centre and 1 point on a share nine times in ten, but another choice of orbitals often changes a share by 10 to 60% of itself, and typically moves a centre by 0.1 eV, or by 0.3 for an early metal's d and 0.7 for a metal's p."}, "notes": ["Our DFT code projects the states on free atoms' orbitals, made orthogonal by Löwdin's method, and our own script averages over energy, so counts and shares are approximate.", "A shell's centre is the mean energy of the middle 80% of its filled states, over all its element's atoms, and its marks are the means around their 10% and 90% points. Its count includes its share of the bonds, so a formally empty shell has one too.", "Energies are from the Fermi level, and states are counted down to −12 eV, or −17 for Te 5s and Te 5p. A shell may have gaps between its marks, so its centre is a mean and needn't be a level. Weight in a distant band can pull a mark far out, and the centre too.", "Densities of states are of both spins, and are converged to about 5%, except beside narrow peaks and in dips. Those at the Fermi level are averaged over about 0.1 eV, so beside a steep edge they take in its tail.", "The rest of the states lies in shells that aren't named, such as most elements' outer s, or in no orbital, as between the atoms. Most metals' empty p shells aren't projected on, so their neighbours' counts and shares take in part of that weight.", "These states are calculated without spin–orbit coupling, which would split Te 5p."], "values": {"filled_shells": {"Ag 4d": {"electrons_per_atom": 9.8, "centre_eV": -5.32, "lower_mark_eV": -6.3, "upper_mark_eV": -3.6}, "Ni 3d": {"electrons_per_atom": 8.8, "centre_eV": -2.37, "lower_mark_eV": -3.8, "upper_mark_eV": -1.1}, "Te 5s": {"electrons_per_atom": 1.9, "centre_eV": -11.95, "lower_mark_eV": -13.3, "upper_mark_eV": -8.1}, "Te 5p": {"electrons_per_atom": 4.3, "centre_eV": -3.72, "lower_mark_eV": -6.1, "upper_mark_eV": -1.1}}, "states_at_the_fermi_level_per_eV_per_atom": 0.62, "mean_states_per_eV_per_atom_in_ranges_from_the_fermi_level": {"−1.5 to 0 eV": 0.58, "−0.3 to 0 eV": 0.61, "0 to 0.3 eV": 0.65, "0 to 1.5 eV": 0.68}, "shares_at_the_fermi_level_percent": {"Te 5p": 48, "Ni 3d": 42, "Te 5s": 4, "Ag 4d": 1, "the rest": 6}, "states_at_the_fermi_level_per_eV_per_atom_of_its_element": {"Ag 4d": 0.086, "Ni 3d": 0.72, "Te 5s": 0.043, "Te 5p": 0.52}}, "structure": {"cell": {"a": 10.871}, "sites": [["Ag", "4a", 0, 0, 0], ["Ni", "4c", 0.25, 0.25, 0.25], ["Ni", "16e", 0.6244, 0.6244, 0.6244], ["Te", "16e", 0.3836, 0.3836, 0.3836], ["Te", "16e", 0.8593, 0.8593, 0.8593]], "relaxed_in": "r²SCAN", "starting_structure": "a calculated one from the Alexandria database"}, "ground_state": {"method": "r²SCAN", "program": "our DFT code", "energy_above_hull_meV_per_atom": 38, "magnetic_order": "none"}, "notes_on_the_results": {"notes": ["Within 1.5 eV of the Fermi level the density of states, per eV and atom and averaged over about 0.1 eV, is highest (0.91) at the lower end of that range. Within 1.5 eV of the Fermi level it is lowest (0.32) at −0.80 eV."]}, "run_times": {"this_property": ["Our DFT code, r²SCAN single point with density of states (14 atoms, 6×6×6 k-mesh, 11×11×11 k-mesh for the density of states): 48 s on 16 vCPUs (Intel Xeon)."]}}